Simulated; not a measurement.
{"formula": "Y4Al3", "space_group": "P6/mmm", "property": "Bader charges", "method": {"name": "r²SCAN, with Bader's analysis of the density", "program": "our DFT code", "known_error": "In our tests on over 100 crystals, our DFT code's and VASP's mean charges of an element differed by 0.01 e in the median, and by about 0.3 e at most, in perchlorates, where our DFT code's match a calculation with all the electrons."}, "notes": ["Sites are numbered by element in the order of the structure's list, and are given only where an element's atoms differ by 0.05 e or more.", "A Bader charge is not an oxidation state: in a salt it's usually smaller, and in an alloy it also counts how the atoms share the space.", "Our own script averages the atoms' charges, and gives any maximum of the density on a bond between two like atoms of a non-metal or metalloid to those atoms.", "Electrons between the atoms, as in an electride, count as an atom's unless the density has a maximum there."], "caution": "The crystal's structure or ground state is in some doubt; see the notes after the results.", "values": {"mean_charges_e": {"Y": 0.82, "Al": -1.1}, "charges_of_unlike_sites_e": {"Y1": 0.99, "Y2": 0.66}, "mean_basin_volumes_Å3": {"Y": 22.4, "Al": 27.2}}, "structure": {"cell": {"a": 5.743, "c": 5.996}, "sites": [["Y", "2c", "1/3", "2/3", 0], ["Y", "2e", 0, 0, 0.2648], ["Al", "3g", 0.5, 0, 0.5]], "relaxed_in": "r²SCAN", "starting_structure": "a calculated one from the Alexandria database"}, "ground_state": {"method": "r²SCAN", "program": "our DFT code", "energy_above_hull_meV_per_atom": 105, "magnetic_order": "antiferromagnetic", "kind_of_order_is_decided_in_this_method": false}, "notes_on_the_results": {"notes": ["The remaining notes are on the crystal's structure and ground state.", "The magnetic order is undecided, since the lowest states are too close to rank with confidence. DFT often gives a metal weak moments that the real one lacks, so this one's may not be real."]}, "run_times": {"this_property": ["Our DFT code, r²SCAN single point with Bader charges, 2 runs (14 atoms, 500 k-points, spin-polarised): 68 to 99 s each on 16 vCPUs (Intel Xeon)."]}}